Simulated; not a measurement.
{"formula": "BPSe4", "space_group": "P222", "property": "lattice thermal conductivity", "of": {"temperature_K": 600}, "method": {"name": "the phonons' Boltzmann equation by relaxation times, with three-phonon and isotope scattering, and wave-like tunnelling between branches, on forces from r²SCAN+rVV10", "program": "The DFT code and phono3py 4.13, with our own scripts for the force constants", "known_error": "In our tests near 300 K, some in PBEsol, crystals that were too anharmonic for this method or had imaginary modes came out at 0.3 to 4 times the measured value."}, "notes": ["The crystal is taken as perfectly ordered, and any mixing of its elements on one kind of site, as in a solid solution, would usually lower the conductivity, and greatly if their masses differ widely.", "An element's sites are numbered in the order in which the structure lists them.", "Wavevectors q are in the reciprocal axes of the conventional cell.", "The remaining notes are on the crystal's structure and ground state.", "The gap in r²SCAN+rVV10 is typically 20 to 30% too narrow, by our tests."], "caution": "Some of these results are doubtful; see the notes after them.", "values": {"conductivity_W_per_m_K": null}, "structure": {"cell": {"a": 5.69, "b": 5.697, "c": 8.928}, "sites": [["B", "1a", 0, 0, 0], ["B", "1f", 0.5, 0, 0.5], ["P", "1b", 0.5, 0, 0], ["P", "1h", 0.5, 0.5, 0.5], ["Se", "4u", 0.2293, 0.208, 0.8786], ["Se", "4u", 0.2939, 0.2319, 0.3766]], "relaxed_in": "r²SCAN+rVV10", "starting_structure": "a calculated one from the Open Quantum Materials Database"}, "ground_state": {"method": "r²SCAN+rVV10", "program": "dft", "energy_above_hull_meV_per_atom": 57, "magnetic_order": "none"}, "notes_on_the_results": {"notes": ["The conductivity isn't settled, since the fitted force constants give imaginary phonons, among them one of 3i cm⁻¹ at q = (0, 2/11, 0) (in the Brillouin zone of P222), moving the atoms mostly along a, with 89% of its kinetic energy on Se (48% on Se1 and 41% on Se2), which may be the fit's error or a real instability.", "With the imaginary modes simply left out, phono3py gives 1.4 W/(m K) at 600 K, as a mean over directions, with principal values from 0.39 to 1.9. That is by relaxation times and tunnelling, and without four-phonon scattering. It may be far off, and counts as no value. In our test in DFT, five real crystals with modes of up to 110i cm⁻¹ came out at 0.3 to 1.9 times their measured conductivities.", "Its harmonic spectrum, by frozen waves, leaves it unsettled whether any mode is imaginary. The lowest came out at 3i cm⁻¹ at q = (0, 1/2, 0)."]}, "run_times": {"this_property": ["Drawing of randomly displaced supercells: 2 s on 4 vCPUs (AMD EPYC).", "r²SCAN+rVV10 single point, 122 runs: from 8 s (36 atoms, 2×2×2 k-mesh) to 57 s (60 atoms, 12 k-points) on 16 vCPUs (Intel Xeon), summing to 38 min.", "r²SCAN DFPT permittivity and Born charges with their ground state (12 atoms, 75 k-points, further k-points of its own for the field's response): 56 s on 16 vCPUs (Intel Xeon).", "phono3py, harmonic phonons, after a fit of force constants to given forces (12 atoms, 847 q-points): 66 s on 16 vCPUs (AMD EPYC).", "phono3py, phonon Boltzmann transport by relaxation times with three-phonon scattering, after a fit of force constants to given forces (12 atoms, 847 q-points): 3.5 min on 16 vCPUs (AMD EPYC).", "Together these used 12 vCPU-hours."]}}